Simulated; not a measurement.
{"formula": "NaAgGaF6", "space_group": "P4_2nm", "property": "Bader charges", "method": {"name": "r²SCAN, with Bader's analysis of the density", "program": "our DFT code", "known_error": "In our tests on over 100 crystals, our DFT code's and VASP's mean charges of an element differed by 0.01 e in the median, and by about 0.3 e at most, in perchlorates, where our DFT code's match a calculation with all the electrons."}, "notes": ["Sites are numbered by element in the order of the structure's list, and are given only where an element's atoms differ by 0.05 e or more.", "A Bader charge is not an oxidation state: in a salt it's usually smaller, and in an alloy it also counts how the atoms share the space.", "Our own script averages the atoms' charges, and gives any maximum of the density on a bond between two like atoms of a non-metal or metalloid to those atoms.", "The remaining notes are on the crystal's structure and ground state.", "r²SCAN can choose the wrong magnetic order, or give one to a crystal that really has none."], "caution": "The crystal's structure or ground state is in some doubt; see the notes after the results.", "values": {"mean_charges_e": {"Na": 0.91, "Ag": 1.32, "Ga": 2.2, "F": -0.74}, "charges_of_unlike_sites_e": {"F1": -0.76, "F2": -0.71, "F3": -0.75}, "mean_basin_volumes_Å3": {"Na": 7.8, "Ag": 15.5, "Ga": 6.6, "F": 14.5}}, "structure": {"cell": {"a": 4.835, "c": 9.979}, "sites": [["Na", "2a", 0, 0, 0], ["Ag", "2a", 0, 0, 0.3273], ["Ga", "2a", 0, 0, 0.662], ["F", "4c", 0.1856, 0.1856, 0.5234], ["F", "4c", 0.1921, 0.1921, 0.8104], ["F", "4c", 0.2284, 0.2284, 0.166]], "relaxed_in": "r²SCAN", "starting_structure": "a calculated one from the Alexandria database"}, "ground_state": {"method": "r²SCAN", "program": "our DFT code", "energy_above_hull_meV_per_atom": 39, "magnetic_order": "antiferromagnetic"}, "notes_on_the_results": {"notes": ["The remaining notes are on the crystal's structure and ground state.", "Without a U, the gap in r²SCAN of a compound with moments on an open d shell can be several times too narrow."]}, "run_times": {"this_property": ["Our DFT code, r²SCAN single point with Bader charges (36 atoms, 96 k-points, spin-polarised): 85 s on 16 vCPUs (Intel Xeon)."]}}